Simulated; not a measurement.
{"formula": "CdP2", "space_group": "P4_32_12", "property": "doping limits", "method": {"name": "r²SCAN supercells of the charged native defects, at one k-point, corrected for their size, and set against HSE06's band edges", "program": "VASP 6.6.1, with our DFT code for the band edges and the permittivity, and pydefect 0.10.1 for the correction", "known_error": "Where two crystals' limits differed by 0.75 eV or more, the one with the lower value had reached the higher measured carrier density in 26 of 26 p-type pairs, mostly against three oxides, and 36 of 47 n-type ones, and in wide gaps the limits can be too hopeful by 0.7 eV or more."}, "notes": ["The limits are from vacancies of Cd and P; interstitial Cd and P; the antisites Cd on P and P on Cd. Net charges are in brackets, with any spin. The elements' usual charges are no guide here, so each is taken with its electrons paired at growing charges of both signs, up to one that is too great for it, and beyond 4 only as far as its ions' full charges lead. Unpaired electrons are tried where one of those states has a level for them. A listed state needn't be the defect's stable one anywhere in the gap, and at a high charge may include carriers that the host traps beside it. A defect that rebuilds its bonds in a way that wasn't calculated may cost less, which would make a limit too hopeful. The supercell has 96 atoms, and its images lie 10.6 Å apart. There, at one mean-value k-point, away from Γ, VASP relaxed 83 defect structures with PBEsol, and then, with r²SCAN, each defect's best at each charge that it held. A relaxation stops, often at its first step in the second functional, once it is predicted to gain under 4 meV more in the first or 8 meV in the second, and that gain is counted. One that runs out of steps may have up to 50 meV left. The size correction (after Kumagai and Oba) uses a static permittivity of 10.4 to 10.8 by axis.", "A limit is the Fermi level at which the first of these native defects costs nothing, and says nothing of whether a dopant dissolves or is shallow.", "The remaining notes are on the crystal's structure and ground state.", "The gap in r²SCAN is typically 20 to 30% too narrow, by our tests."], "values": {"host_band_gap_eV": 2.14, "p_type_limit_above_valence_band_eV": -0.33, "n_type_limit_below_conduction_band_eV": 0.0, "growth_for_these_limits": "the best for each doping"}, "structure": {"cell": {"a": 5.317, "c": 19.838}, "sites": [["Cd", "8b", 0.1264, 0.3477, 0.2016], ["P", "8b", 0.0202, 0.0231, 0.626], ["P", "8b", 0.1925, 0.7147, 0.4348]], "relaxed_in": "r²SCAN", "starting_structure": "a calculated one from the Materials Project"}, "ground_state": {"method": "r²SCAN", "program": "our DFT code", "energy_above_hull_meV_per_atom": 0, "magnetic_order": "none"}, "notes_on_the_results": {"notes": ["Aligned by the mean electrostatic potential, HSE06's valence-band top lies 0.28 eV below r²SCAN's, and its conduction-band bottom 0.20 eV above r²SCAN's, whose gap is 1.67 eV with the supercell's settings. The chemical potentials are bounded by the crystal's competing phases, calculated in our DFT code with r²SCAN at 0 K. Any lower form of its own formula is ignored.", "p-type limit: −0.33 eV, counted from the valence-band top into the gap, and so inside the band. Only with the Fermi level there would interstitial Cd (2+) and P on Cd (2+, spin 1/2) cost nothing. This is in the growth that favours p-type doping most, with chemical potentials, counted from the elements at 0 K, of −0.50 eV for Cd and −0.06 eV for P.", "In that growth, with the Fermi level at the valence-band top, the formation energies, in the order in which the donors would pin it, are 0.66 eV for interstitial Cd (2+), 0.66 eV for P on Cd (2+, spin 1/2), 1.17 eV for P on Cd (3+), 1.60 eV for interstitial P (3+), 1.44 eV for interstitial P (2+, spin 1/2), 1.14 eV for P on Cd (+), 1.33 eV for interstitial P (+), 2.72 eV for the Cd vacancy (2+), 1.44 eV for the P vacancy (+), 1.45 eV for Cd on P (+), 1.71 eV for interstitial Cd (+, spin 1/2) and 2.45 eV for the Cd vacancy (+, spin 1/2). Where a defect costs more at a greater charge, by these energies it never takes that charge with the Fermi level in the gap. Interstitial Cd (2+) has 5 P at 2.67 to 3.05 Å and 3 Cd at 2.81 to 3.19 Å.", "n-type limit: 0.00 eV, counted from the conduction-band bottom into the gap, and so inside the band. Only with the Fermi level there would the Cd vacancy (2−) cost nothing. By HSE06's edges that is too near the edge to tell whether n-type doping is hindered. This is in the growth that favours n-type doping most, with chemical potentials, counted from the elements at 0 K, of −0.07 eV for Cd and −0.27 eV for P, in equilibrium with solid Cd₃P₂ from the Materials Project.", "In that growth, with the Fermi level at the conduction-band bottom, the formation energies, in the order in which the acceptors would pin it, are 0.00 eV for the Cd vacancy (2−), 0.81 eV for the P vacancy (3−), 1.01 eV for the P vacancy (2−, spin 1/2), 1.58 eV for Cd on P (3−), 1.25 eV for Cd on P (2−, spin 1/2), 1.05 eV for Cd on P (−), 1.06 eV for the P vacancy (−), 1.30 eV for the Cd vacancy (−, spin 1/2), 1.55 eV for interstitial P (−) and 1.84 eV for P on Cd (−). Where a defect costs more at a greater charge, by these energies it never takes that charge with the Fermi level in the gap. Around the Cd vacancy (2−), its 4 nearest P (at first 2.55 to 2.60 Å away) move about 0.2 Å inwards.", "The Cd vacancy (4+), the Cd vacancy (3+), the P vacancy (3+), the P vacancy (2+), interstitial Cd (4+), interstitial Cd (3+), Cd on P (3+) and Cd on P (2+) are left out, since each doesn't hold that charge here, and takes electrons from the valence band or from distant atoms. The Cd vacancy (4−), the Cd vacancy (3−), interstitial Cd (2−), interstitial Cd (−), interstitial P (3−), interstitial P (2−), P on Cd (3−) and P on Cd (2−) are left out, since each doesn't hold that charge here, and gives electrons to the conduction band or to distant atoms. Whether a defect holds a charge was tested only in PBEsol or r²SCAN, so a state that is left out might be held with the Fermi level between r²SCAN's band edge and HSE06's. Both limits lie beyond r²SCAN's own band edges, so such a state could pin the Fermi level sooner. A hole or an electron in a wide orbital that is made of a band's own states is taken to move with that band's edge from r²SCAN to HSE06. The formation energies above include that change, which is 0.55 eV for the Cd vacancy (2+), 0.28 eV for the Cd vacancy (+, spin 1/2), 0.28 eV for interstitial P (2+, spin 1/2), 0.55 eV for P on Cd (3+), 0.39 eV for Cd on P (3−) and 0.20 eV for Cd on P (2−, spin 1/2)."]}, "run_times": {"this_property": ["Our DFT code, r²SCAN single point (24 atoms, 18 k-points): 18 s on 4 vCPUs (AMD EPYC).", "Our DFT code, HSE06 single point with band energies (24 atoms, 18 k-points, bands at 4 k-points): 2.9 min on 16 vCPUs (AMD EPYC).", "Our DFT code, r²SCAN single point with band energies (24 atoms, 36 k-points, bands at 4 k-points): 22 s on 4 vCPUs (AMD EPYC).", "Our DFT code, r²SCAN DFPT Γ-point phonons, permittivity and Born charges with their ground state (24 atoms, 32 k-points, further k-points of its own for the field's response): 2.2 min on 16 vCPUs (AMD EPYC).", "pydefect, finite-size charge corrections, 106 runs: 2 to 5 s each on 4 vCPUs, summing to 5.0 min.", "Its runs, timed or not, include those on the perfect crystal, and any on an element, but not those behind its hull of competing phases."]}}